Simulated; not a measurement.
{"formula": "Na2YPaSe4", "space_group": "P2/m", "property": "relaxed structure and formation energy", "method": {"name": "r²SCAN+rVV10", "program": "dft", "known_error": "On compounds of Pa to Cm in our tests, with or without rVV10, it missed over 50 measured formation enthalpies by 0.07 to 0.08 eV per atom and 147 volumes by 2.2% on average. Its competing phases and elements may have used any of our builds. Put on one zero, their energies agreed within 0.13 meV per atom in nine of ten, but about one magnetic run in fifty ended in another state."}, "notes": ["A learned potential took the relaxation's first steps, and DFT finished it. No distortion of lower symmetry was looked for, except any that an order of spins or orbitals brings, so the crystal may be unstable against one.", "The values with spin–orbit coupling rest on a further run, with no atom moved and the spins started along c. All the others leave it out. With Pa to Cm we haven't tested the coupling's effect on the formation energy against measurement, and it can differ much between functionals and between programs.", "The hull is built from a list of measured and predicted phases of these elements, in the same method. Most of those were relaxed by a learned potential and then loosely by DFT, which in a few left the potential's cell as it was.", "In our tests the cohesive energies of 22 transition metals missed by 0.4 eV per atom on average, and a compound carries its elements' errors in proportion.", "In our tests the cohesive energies of Th to Cm missed by up to 1 eV per atom.", "A label such as Na1 counts that element's sites, in the structure's order.", "The formation energy is relative to bcc Na, hcp Y (ferromagnetic in r²SCAN+rVV10, unlike the real metal; the moments lower that metal by about 40 meV per Y atom), tetragonal Pa and trigonal Se.", "Our list of phases has no other structure of this formula, so none was compared.", "Few compounds of Pa have been made, so a missing competing phase is likelier than usual.", "A partly filled 5f shell has several states in r²SCAN, and a calculation can end in one that is up to 0.1 eV per atom above the lowest, with another gap and another ranking of the magnetic orders.", "The moments on protactinium are the spins alone, without the orbital moment, which opposes the spin and is usually as large or larger. The real moments on protactinium, and their order, may be quite different, or they may vanish.", "Protactinium has no stable isotope, so this crystal is radioactive.", "r²SCAN+rVV10 can give a metal moments that are too large, or that the real one lacks, and can choose the wrong order."], "caution": "Some of these results are doubtful; see the notes after them.", "structure": {"cell": {"a": 7.182, "b": 4.077, "c": 7.338, "beta": 108.64}, "sites": [["Na", "1a", 0, 0, 0], ["Na", "1e", 0.5, 0.5, 0], ["Y", "1f", 0, 0.5, 0.5], ["Pa", "1g", 0.5, 0, 0.5], ["Se", "2m", 0.2426, 0, 0.7362], ["Se", "2n", 0.248, 0.5, 0.2593]], "relaxed_in": "r²SCAN+rVV10", "before_relaxation": {"source": "a calculated one from the Alexandria database", "space_group": "P2/m", "cell": {"a": 7.175, "b": 4.091, "c": 7.483, "beta": 108.26}, "sites": [["Na", "1a", 0, 0, 0], ["Na", "1e", 0.5, 0.5, 0], ["Y", "1f", 0, 0.5, 0.5], ["Pa", "1g", 0.5, 0, 0.5], ["Se", "2m", 0.2447, 0, 0.7329], ["Se", "2n", 0.2523, 0.5, 0.2634]]}}, "values": {"formation_energy_eV_per_atom": -1.726, "energy_above_hull_meV_per_atom": 34, "cohesive_energy_eV_per_atom": 4.76, "band_gap_eV": 0.0, "states_at_fermi_level_per_eV_per_atom": 0.25, "unenhanced_sommerfeld_coefficient_mJ_per_K2_per_mol_of_atoms": 0.58, "density_g_per_cm3": 5.56, "volume_Å3_per_atom": 25.45, "magnetic_order": "antiferromagnetic", "kind_of_order_is_decided_in_this_method": true, "net_moment_μB_per_formula_unit": 0.0, "formation_energy_with_spin_orbit_eV_per_atom": -1.722, "band_gap_with_spin_orbit_eV": 0.0, "states_at_fermi_level_with_spin_orbit_per_eV_per_atom": 0.32, "dimensions_of_bonding": 3, "is_polar": false, "nearest_neighbours_Å": {"Y–Se": 2.88, "Pa–Se": 2.91, "Na–Se": 2.96}, "neighbours": {"Na1": "6 Se (4 at 2.96 and 2 at 2.99 Å) [NaSe₆ octahedron, angles 87 to 93°]", "Na2": "6 Se (4 at 3.01 and 2 at 3.02 Å) [NaSe₆ octahedron, angles 85 to 95°]", "Y": "6 Se at 2.88 Å [YSe₆ octahedron]", "Pa": "6 Se (2 at 2.91 and 4 at 2.92 Å) [PaSe₆ octahedron]", "Se1": "2 Y at 2.88 Å, 1 Pa at 2.91 Å and 3 Na (1 at 2.99 and 2 at 3.01 Å)", "Se2": "1 Y at 2.88 Å, 2 Pa at 2.92 Å and 3 Na (2 at 2.96 and 1 at 3.02 Å)"}, "lowest_mixture_of_other_formulas": [{"formula": "NaYSe2", "space_group": "R-3m", "share_of_atoms": 0.5, "formation_energy_eV_per_atom": -1.995, "structure_is_from": "the Materials Project"}, {"formula": "Na2PaSe3", "space_group": "C2/m", "share_of_atoms": 0.375, "formation_energy_eV_per_atom": -1.581, "structure_is_from": "OQMD"}, {"formula": "PaSe", "space_group": "C2/m", "share_of_atoms": 0.125, "formation_energy_eV_per_atom": -1.358, "structure_is_by_analogy": true}], "energy_above_that_mixture_meV_per_atom": 34}, "notes_on_the_results": {"notes": ["The states at the Fermi level are averaged over about 0.1 eV. Its bands overlap so little that this average may be what gives it most of them, so they and the Sommerfeld coefficient are only rough.", "Through its 6 Se, Na1 shares edges with 6 Na, 4 Y and 2 Pa, and corners with 6 Pa. Through its 6 Se, Na2 shares edges with 6 Na, 2 Y and 4 Pa, and corners with 6 Y. Through its 6 Se, Y shares edges with 6 Na, 2 Y and 4 Pa, and corners with 6 Na. Through its 6 Se, Pa shares edges with 6 Na, 4 Y and 2 Pa, and corners with 6 Na.", "It has no gap, as the valence and conduction bands overlap, by at least 0.11 eV. r²SCAN puts the filled 5f levels of protactinium too high and the empty ones too low, which can close a gap.", "With spin–orbit coupling it has no gap, as the valence and conduction bands overlap by at least 0.06 eV. Without it there is none, as they overlap by at least 0.11 eV. The two overlaps come from different k-points, so a change in them needn't all be the coupling's."]}, "run_times": {"relaxation_and_ground_state": ["The learned potential PET-MAD, first guess at the structure, which DFT may not use (8 atoms): 10 s on 4 vCPUs (AMD EPYC).", "r²SCAN+rVV10 single point, 2 runs (8 atoms): 28 s (240 k-points, light settings) and 39 s (50 k-points, spin-polarised) on 4 vCPUs (Intel Xeon).", "r²SCAN+rVV10 single point, 20 runs (spin-polarised): from 13 s (8 atoms, 240 k-points, light settings) to 2.9 min (32 atoms, 60 k-points, light settings) on 16 vCPUs, summing to 17 min.", "r²SCAN+rVV10 relaxation, 4 runs (spin-polarised): from 35 s (8 atoms, 200 k-points, 5 steps) to 72 s (16 atoms, 100 k-points, 4 steps) on 16 vCPUs (Intel Xeon), summing to 3.7 min.", "r²SCAN+rVV10 single point with band energies, 3 runs (32 atoms, 120 k-points, spin-polarised): from 2.2 min (bands at 11 k-points) to 3.8 min (bands at 8 k-points) on 16 vCPUs (Intel Xeon), summing to 9.1 min.", "r²SCAN+rVV10 single point with density of states (32 atoms, 24 k-points, 192-point k-mesh for the density of states, spin-polarised): 1.8 min on 16 vCPUs (Intel Xeon).", "r²SCAN+rVV10+SOC single point with density of states (32 atoms, 24 k-points, 192-point k-mesh for the density of states): 6.4 min on 16 vCPUs (Intel Xeon).", "r²SCAN+rVV10+SOC single point with band energies (32 atoms, 24 k-points, bands at 13 k-points): 4.6 min on 16 vCPUs (Intel Xeon).", "Together these used 11 vCPU-hours."]}}